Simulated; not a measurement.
{"formula": "Co5Ni7", "space_group": "Cmmm", "property": "electric field gradients and quadrupole couplings", "method": {"name": "r²SCAN", "program": "our DFT code", "known_error": "In our tests on 74 crystals, none a known magnet or with a U, 83 quadrupole couplings lay typically 10% from the measured ones, but small ones can be far off, and in four salts with nearly degenerate d orbitals Fe's Mössbauer splittings were mostly 1.6 to 3 times too large."}, "notes": ["The gradients are for atoms at rest. Vzz is the tensor's principal value of largest size. A coupling is the size of eQVzz/h, for the isotope's tabulated quadrupole moment Q (Stone, IAEA, INDC(NDS)-0833, 2021). A site's number counts its element's sites in the structure's order.", "The gradients are those of the magnetic state, whose order, uneven filling of the orbitals or slight distortion can give a site a gradient or an asymmetry that the structure's symmetry forbids. Where it makes a site's atoms differ, the largest is given. An NQR line leaves out the hyperfine field of that order, which would split it.", "The remaining notes are on the crystal's structure and ground state.", "r²SCAN puts the magnetic metals Cr, Fe and Co too low in energy beside many of their compounds, so one that has been made can seem unstable, most of all where that element is among its competing phases.", "r²SCAN can give a metal moments that are too large, or that the real one lacks, and can choose the wrong order."], "caution": "Some of these results are doubtful; see the notes after them.", "structure": {"cell": {"a": 4.905, "b": 14.744, "c": 3.514}, "sites": [["Co", "2a", 0, 0, 0], ["Co", "4f", 0.25, 0.25, 0.5], ["Co", "4i", 0, 0.1672, 0], ["Ni", "2b", 0.5, 0, 0], ["Ni", "4i", 0, 0.3329, 0], ["Ni", "8q", 0.2485, 0.0831, 0.5]], "relaxed_in": "r²SCAN", "starting_structure": "a calculated one from the Alexandria database"}, "values": {"sites": {"Co1": {"Vzz_1e21_V_per_m2": -2.64, "asymmetry": 0.24, "Vzz_axis": "along c", "isotope": "59Co", "quadrupole_coupling_size_MHz": 26.8, "highest_NQR_line_MHz": 5.71}, "Co2": {"Vzz_1e21_V_per_m2": 2.04, "asymmetry": 0.36, "Vzz_axis": "at 67° to its shortest bond (to Co)", "isotope": "59Co", "quadrupole_coupling_size_MHz": 20.8, "highest_NQR_line_MHz": 4.39}, "Co3": {"Vzz_1e21_V_per_m2": -1.28, "asymmetry": 0.9, "Vzz_axis": "along c", "isotope": "59Co", "quadrupole_coupling_size_MHz": 13.0, "highest_NQR_line_MHz": 2.55}, "Ni1": {"Vzz_1e21_V_per_m2": null}, "Ni2": {"Vzz_1e21_V_per_m2": 1.14, "asymmetry": 0.87, "isotope": "61Ni", "quadrupole_coupling_size_MHz": 4.45, "highest_NQR_line_MHz": 2.49}, "Ni3": {"Vzz_1e21_V_per_m2": 0.4, "asymmetry": 0.41, "isotope": "61Ni", "quadrupole_coupling_size_MHz": 1.59, "highest_NQR_line_MHz": 0.815}}}, "ground_state": {"method": "r²SCAN", "program": "our DFT code", "energy_above_hull_meV_per_atom": 19, "magnetic_order": "ferromagnetic"}, "notes_on_the_results": {"notes": ["In 10²¹ V/m², Vzz comes out as +0.12 (asymmetry 0.60) at Ni1. That isn't given as a value, since it changes much with the k-points.", "By Löwdin's projections, Co1's d orbitals hold 7.72 electrons, and dxy + dx²−y² − (dxz + dyz)/2 − dz² is −0.09, with z along the axis of Vzz; Co2's d orbitals hold 7.75 electrons, and dxy + dx²−y² − (dxz + dyz)/2 − dz² is +0.07, with z along the axis of Vzz; Co3's d orbitals hold 7.72 electrons, and dxy + dx²−y² − (dxz + dyz)/2 − dz² is −0.04, with z along the axis of Vzz. These counts move charge from anions to cations, so they compare only between sites with like neighbours, and to about 0.03 electron. A positive imbalance makes Vzz more positive, but uneven p orbitals, which aren't counted, often outweigh it.", "The gradient at Ni2 and Ni3 is less sure than the known error says. In our repeats of gradients over 0.3 × 10²¹ V/m² that passed our other checks, our DFT code's and VASP's sizes differed by over a quarter at 17 of 48 sites of Ni and 12 of 44 of Ir, against 4% of all others.", "At Ni2 and Ni3, a coarser mesh of k-points may change the gradient by up to a quarter, or by 0.04 × 10²¹ V/m² where it is small.", "Where the asymmetry is near 1, Vzz's sign and axis say little."]}, "run_times": {"this_property": ["Our DFT code, r²SCAN single point with electric field gradients, 2 runs (12 atoms, spin-polarised): 54 s (672 k-points) and 84 s (1,404 k-points) on 16 vCPUs (AMD EPYC).", "Our DFT code, r²SCAN single point (12 atoms, 672 k-points, spin-polarised): 64 s on 16 vCPUs (AMD EPYC).", "Together these used 54 vCPU-minutes."]}}